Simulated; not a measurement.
{"formula": "BaMg3Sn3", "space_group": "P2_1/m", "property": "plasma frequency and Fermi velocity", "method": {"name": "r²SCAN", "program": "The DFT code and BoltzTraP2 26.3.1", "known_error": "In our tests on 28 metals, its plasma frequencies missed the measured ones by 13% in the median and were mostly too high, most of all in the magnets Fe and FeSn, at 1.7 and 2.6 times the measured."}, "notes": ["BoltzTraP2 interpolated the bands from 2814 irreducible k-points. The sums over the Fermi surface are at 300 K, without spin–orbit coupling. The plasma frequency is Drude's, unscreened. All electrons are taken to have one mean free path λ, which isn't calculated. Correlations that make electrons heavier are left out.", "The remaining notes are on the crystal's structure and ground state.", "r²SCAN puts grey tin, the reference for Sn, about 0.1 eV per atom too far below white tin, the metal (against the real difference in Mehl et al., arXiv:2010.07168). So a metal's formation energy can be about 0.1 eV too high for each Sn atom, as our fit to measured intermetallics also finds, with a wide scatter. That changes its energy above the hull only where elemental Sn is a competing phase."], "values": {"plasma_frequency_eV": 1.89, "rms_fermi_velocity_1e5_m_per_s": 4.55, "resistivity_times_mean_free_path_1e-16_ohm_m2": 68.4, "lowest_plasma_frequency_eV": 0.88, "highest_plasma_frequency_eV": 2.3, "resistivity_times_mean_free_path_along_best_axis_1e-16_ohm_m2": 49.8, "resistivity_times_mean_free_path_along_worst_axis_1e-16_ohm_m2": 228}, "structure": {"cell": {"a": 7.891, "b": 4.983, "c": 10.654, "beta": 94.5}, "sites": [["Ba", "2e", 0.0688, 0.25, 0.2011], ["Mg", "2e", 0.2235, 0.25, 0.6383], ["Mg", "2e", 0.5246, 0.25, 0.4066], ["Mg", "2e", 0.6228, 0.25, 0.9918], ["Sn", "2e", 0.2509, 0.25, 0.9045], ["Sn", "2e", 0.5907, 0.25, 0.7107], ["Sn", "2e", 0.8805, 0.25, 0.5237]], "relaxed_in": "r²SCAN", "starting_structure": "a calculated one from the Alexandria database"}, "ground_state": {"method": "r²SCAN", "program": "dft", "energy_above_hull_meV_per_atom": 103, "magnetic_order": "none"}, "notes_on_the_results": {"notes": ["The plasma frequency is 2.30 eV at 8° from [10−1], 2.15 along b and 0.88 at 9° from [101], with a root mean square of 1.89. On their own k-mesh, these sums have 0.20 states per eV and atom at the Fermi level.", "The resistivity times λ is 49.8 × 10⁻¹⁶ Ω m² at 8° from [10−1], 51.6 along b and 228 at 9° from [101], with a harmonic mean of 68.4."]}, "run_times": {"this_property": ["r²SCAN single point with band energies, 10 runs (14 atoms, 108 k-points): from 16 s (bands at 59 k-points) to 80 s (bands at 1,407 k-points) on 16 vCPUs, summing to 6.8 min.", "BoltzTraP2, band interpolation and Boltzmann transport, 5 runs (14 atoms, 6 bands): from 2 s (59 irreducible k-points) to 34 s (2,814 irreducible k-points) on 4 vCPUs (Intel Xeon), summing to 45 s.", "Together these used 1.9 vCPU-hours."]}}